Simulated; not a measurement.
{"step": "IrCl3* + SiH3* → IrCl2* + SiH3Cl*", "face": "IrSi(011)", "about": "Part of a network of reactions for the thermal atomic layer deposition of IrSi on itself. The slab was cut from the crystal at rev-vdW-DF2's lattice (a = 5.556, b = 3.295, c = 6.265 Å), and is 7.4 Å thick, with its lowest 50% of atoms held and Si outermost. In rev-vdW-DF2 it had the lowest surface energy, by only 1 to 3%, of 38 endings of 9 low-index faces that aren't polar, each in its smallest cell, at chemical potentials midway between those of the film's equilibria with its two neighbouring solids. In rev-vdW-DF2's tests of this slab with Cl, CO and an adatom, a finer k-mesh than the energies' moved an energy of adsorption by up to 0.03 eV (1.6%), and more held layers by 0.07 eV (4.1%), where the percentages are of those energies' mean size.", "method": "Plane-wave PAW DFT in our DFT code. rev-vdW-DF2 made the structures and vibrations, from starts that learned potentials proposed, and r²SCAN+rVV10, optB88-vdW and RPBE are single points on those structures. optB88-vdW is close kin to rev-vdW-DF2, so their agreement shows little, and RPBE has no dispersion, so it binds large fragments too weakly. A star marks what is adsorbed. Each fragment is alone in its cell on a clean face, where a film that grows is crowded and rough. Energies are electronic, with no zero-point energy unless they say so. The slab is Ir48Si48, with its lowest 48 atoms held, in a cell of 1.57 nm² by 22.5 Å, with a dipole correction. Its k-mesh is 2×2 shifted for structures and 2×2 shifted for energies, which are extrapolated from a Gaussian smearing of 0.2 eV. Each energy had a search for lower electronic states. rev-vdW-DF2's also tested for a magnet, and the other methods have spin only where it found one. Wavenumbers are with the slab held still, so by the reduced mass the stretch of a bond to one of its atoms is too low, by up to about half where that atom is much the lighter. Reactants and products are each at their lowest found, and apart, from runs that aren't among those timed here. For a metal complex that any cycle doses, a whole silane, H2, O2, O3 and N2O, that is only among the forms in which it lands from the gas. Atoms count as bonded within 1.22 times the sum of their covalent radii plus 0.1 Å, and hollows of different stacking aren't told apart.", "search": "The learned potential PET-MAD began 18 scans and 40 guesses with the bonds half made, and refined the lowest, which it also tried at 24 other places. Another learned potential climbed from 32 copies of the lowest tops. A second search began from a low pose of IrCl3* that DFT had relaxed. DFT tried 1 of the lowest paths, and a lower one may exist. Moves between sites and conformers are taken to be faster than the step. One calculator jumped between all these structures, which is the likely cause of any warning on its trajectory's energy.", "known_errors": ["Against 15 barriers of small molecules on Ru, Rh, Ir and NiAl, derived from measurements (three are those of functionals that match molecular beams, one of them RPBE), the mean absolute error was 0.41 eV (46% of the mean size) in rev-vdW-DF2, 0.50 (55%) in r²SCAN+rVV10, 0.35 (39%) in optB88-vdW and 0.16 (18%) in RPBE. On average rev-vdW-DF2 put the 7 from the gas 0.56 eV (77%) too low, the 5 splittings on the surface 0.29 eV (31%) too low and the 3 recombinations 0.28 eV (22%) too high. In rev-vdW-DF2, 29 differences between them of over 0.2 eV (0.87 on average) were 58% off, and 86% had the right sign. So rev-vdW-DF2 missed our pass mark (0.2 eV and 25%, with differences under 50% off and 85% right in sign). RPBE met it. Trends between faces are barely tested. No measured case had a halogen, a precursor or a large ligand, or was on Mo or a silicide.", "In all 26 whole reactions that were checked against tabulated enthalpies (of metal halides, carbonyls and RuO₄), all four methods put the way from the gaseous precursor to the film too far uphill, by a mean 1.6 to 1.9 eV a molecule (47% to 57% of the mean size). Their spread doesn't show this error, and how it's shared among the steps is unknown.", "A random 162 steps were searched again on PET-MAD alone, about three times as hard and from another seed. In rev-vdW-DF2 its top was over 0.1 eV lower (about 14% of a typical barrier) in 24, and that much higher in 11. Only 10 of the lower ones were converged saddles that lead to the products, and those were at most 0.5 eV lower.", "As a test of the program alone, VASP made r²SCAN+rVV10 single points on the same structures for 1099 steps of smaller fragments without spin. Its barriers differed from our DFT code's by a mean 0.004 eV (0.6% of their mean size), and by at most 0.03."], "outcome": "On the lowest proposed path DFT couldn't converge this step's saddle, so the barrier is only an estimate, which may be too high or too low. The top is no stationary point: DFT relaxed it with its reacting coordinates held where PET-MAD's path was highest, and with springs on any other bond within the adsorbate that was about to part. ", "reaction_energy_eV": {"rev-vdW-DF2": 0.68, "r²SCAN+rVV10": 0.91, "optB88-vdW": 0.59, "RPBE": 0.5, "range": "0.41 eV, 61% of their mean size (0.32 eV without RPBE)", "signs": "agree"}, "in_rev-vdW-DF2": {"apart": {"IrCl3*": "Ir to 2 Ir and 2 Si; Cl to 1 Si; Cl to 1 Ir", "SiH3*": "Si to 2 Ir; H to 1 Ir", "IrCl2*": "Ir to 4 Ir and 2 Si; Cl to 1 Si (×2)", "SiH3Cl*": "no bond to the slab"}, "at_the_top": {"bonds_to_the_slab_Å": {"Ir1–Si(s)": [2.49, 2.6], "Ir1–Ir(s)": [2.63, 2.64, 2.86], "Cl2–Si(s)": [2.19], "Cl4–Si(s)": [2.23], "Si5–Ir(s)": [2.33], "Si5–Si(s)": [2.7], "H6–Si(s)": [1.62]}, "own_bonds_Å": {"Ir1–Cl2": 2.64, "Ir1–Cl3": 2.4, "Ir1–Cl4": 2.64, "Si5–H6": 1.78, "Si5–H7": 1.5, "Si5–H8": 1.49}, "bader_charge_e": -1.43, "bader_charges_e": {"Ir1": 0.03, "Cl2": -0.61, "Cl3": -0.48, "Cl4": -0.6, "Si5": 2.14, "H6": -0.68, "H7": -0.62, "H8": -0.61}, "work_function_eV": {"clean": 4.95, "with_it": 5.17}, "d_band_centre_of_the_bonded_atoms_when_clean_eV": -2.11, "largest_move_of_a_slab_atom_Å": 0.26, "wavenumbers_cm-1": "38 64 78 82 99 108 122 127 143 149 162 234 250 275 338 481 494 596 741 870 1069 1534 2114 2147", "structure_Å": "Ir1 0.00 0.00 0.91; Cl2 2.12 -0.55 2.40; Cl3 -1.14 -1.72 2.14; Cl4 -1.66 1.61 2.19; Si5 -1.59 -4.44 1.51; H6 -1.76 -6.20 1.68; H7 -0.42 -4.58 2.42; H8 -2.86 -4.21 2.26; Si(s) 0.50 0.26 -1.62; Ir(s) -1.84 -0.11 -0.98; Ir(s) 0.16 -2.00 -0.79; Ir(s) -0.13 2.41 -0.62; Si(s) 2.25 -0.81 0.23; Si(s) -2.43 2.14 0.16; Ir(s) -1.32 -4.54 -0.80; Si(s) -1.57 -6.78 0.18"}}, "notes": ["SiH3Cl* is taken as it lands from the gas, with no full bond from its Si to the slab. A form with one may be much lower, and may be the one in which it lands on another face.", "In rev-vdW-DF2, r²SCAN+rVV10, optB88-vdW, RPBE the top lies below the reactants or the products, so the barrier is only the rise to the higher of those."], "notes_on_the_results": {"doubts": ["IrCl3* is 0.27 eV higher in rev-vdW-DF2 in the lowest pose found with no bond past the usual limit."]}, "run_times": ["a search for a fragment's poses with the learned potential PET-MAD (100 atoms): 922 s on 16 vCPUs (AMD EPYC).", "a search for a step's saddles with the learned potential PET-MAD, 2 runs (104 atoms): 1,711 to 4,819 s each on 16 vCPUs (AMD EPYC, Intel Xeon).", "rev-vdW-DF2 search for a saddle and its ends in our DFT code, with the learned potential PET-MAD choosing the steps, 3 runs (104 atoms): 883 to 5,513 s each on 16 vCPUs (AMD EPYC, Intel Xeon).", "rev-vdW-DF2 relaxation of a slab in our DFT code (96 atoms): 55 s on 16 vCPUs (AMD EPYC).", "rev-vdW-DF2 single point on a slab in our DFT code, with a search for lower electronic states, 3 runs (96 to 104 atoms): 24 to 281 s each on 16 vCPUs (AMD EPYC).", "r²SCAN+rVV10 single point on a slab in our DFT code, with a search for lower electronic states, 2 runs (96 to 104 atoms): 126 to 132 s each on 16 vCPUs (AMD EPYC).", "optB88-vdW single point on a slab in our DFT code, with a search for lower electronic states, 2 runs (96 to 104 atoms): 24 to 47 s each on 16 vCPUs (AMD EPYC).", "RPBE single point on a slab in our DFT code, with a search for lower electronic states, 2 runs (96 to 104 atoms): 22 to 36 s each on 16 vCPUs (AMD EPYC, Intel Xeon).", "searches for saddles and their ends with a learned potential, and not DFT (104 atoms): 28 s on one shared H100.", "rev-vdW-DF2 relaxation of a held top in our DFT code, with the learned potential PET-MAD choosing the steps (104 atoms): 638 s on 16 vCPUs (Intel Xeon).", "rev-vdW-DF2 force constants of an adsorbate by finite differences in our DFT code, 2 runs (104 atoms): 492 to 542 s each on 16 vCPUs (AMD EPYC, Intel Xeon)."]}